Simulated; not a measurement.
{"formula": "Fe9ZnGe2", "space_group": "I4/mmm", "property": "optical response and colour of a metal", "method": {"name": "r²SCAN", "program": "dft", "known_error": "In our tests on 21 metals, its reflectance near 633 nm missed the measured one by 4 percentage points in the median, but by 19 to 28 in copper, TiN and AuAl₂, and in an earlier test by 38 in VN."}, "notes": ["The spectrum is that of independent particles, without local fields or spin–orbit coupling. The free electrons' damping isn't calculated, but taken as 0.1 eV. The transitions between bands are smeared by 0.1 eV, and their lifetimes, which would smooth peaks and dips, are left out.", "A reflectance is a flat surface's at normal incidence, and the colour is that of its mirror reflection in daylight. They and ε are means over polarisations. The film is free-standing and has that mean ε, and the sunlight is AM1.5G. The sphere is far smaller than the wavelength, and a value for a range is a mean over photon energy.", "These are the figures of the magnetic order that is given, and can change much with that order. The plasma energy and colour can be far off if the moments are false.", "The lowest plasmon is taken as the first energy at which ε₁ rises through zero with an ε₂ under 2, or under 5 if that zero is sharp. The strongest peak of energy loss can lie far higher. Over 8 eV ε₁ often grazes zero, so the plasmon can be many eV wide, and another zero could have counted. Its energy hasn't been tested against measurement.", "The remaining notes are on the crystal's structure and ground state.", "r²SCAN puts the magnetic metals Cr, Fe and Co too low in energy beside many of their compounds, so one that has been made can seem unstable, most of all where that element is among its competing phases.", "r²SCAN can give a metal moments that are too large, or that the real one lacks, and can choose the wrong order."], "values": {"unscreened_plasma_energy_of_free_electrons_eV": 5.33, "least_unscreened_plasma_energy_over_polarisations_eV": 5.12, "polarisation_of_plasmon_and_onset": "none, as they are those of the mean ε", "lowest_plasmon_eV": 18.15, "interband_onset_eV": null, "reflectance_percent": {"450 nm": 51, "550 nm": 53, "633 nm": 56, "650 nm": 57}, "permittivity_at_633_nm": {"ε1": -3.5, "ε2": 19}, "interband_ε2": {"0.5 eV": 71, "0.75 eV": 36, "1 eV": 25, "1.25 eV": 20, "1.5 eV": 21, "2 eV": 18, "3 eV": 15, "5 eV": 7.3}, "plasmonic_quality_−ε1/ε2_at_633_nm": 0.19, "colour_CIELAB": {"L*": 78, "a*": 2, "b*": 2, "C*": 3}, "sunlight_absorbed_by_an_opaque_piece_percent": 38, "daylight_through_a_10_nm_film_percent": 26, "width_of_hyperbolic_range_eV": 0.0, "absorption_of_a_small_sphere_in_water_um2_per_um3": {"400 to 700 nm": 16, "700 to 1350 nm": 5.8}, "mean_interband_ε2_from_800_to_2500_nm": 31}, "structure": {"cell": {"a": 3.796, "c": 20.159}, "sites": [["Fe", "2a", 0, 0, 0], ["Fe", "4d", 0, 0.5, 0.25], ["Fe", "4e", 0, 0, 0.3326], ["Fe", "8g", 0, 0.5, 0.0832], ["Zn", "2b", 0, 0, 0.5], ["Ge", "4e", 0, 0, 0.1667]], "relaxed_in": "r²SCAN", "starting_structure": "a calculated one, made by putting other elements into a structure from the Materials Project or the Crystallography Open Database and relaxing it with the learned potential PET-OMat"}, "ground_state": {"method": "r²SCAN", "program": "dft", "energy_above_hull_meV_per_atom": 51, "magnetic_order": "ferromagnetic"}, "notes_on_the_results": {"notes": ["The free electrons' plasma energy is 5.33 eV (5.4 across c and 5.1 along c). The mean ε₁ first rises through zero at 4.71 eV, but with an ε₂ of 6.8 that is too damped to count as a plasmon. The lowest zero that is sharp, or has little loss, is the plasmon at 18.15 eV.", "The mean ε₂ of the transitions between bands is already over 1 at 0.3 eV, the lowest energy that is looked at, so no onset is given. A clear window, in which it stays under 1 just above the plasmon, is looked for only where the plasmon lies under 5 eV.", "The absorption of a small sphere of it in water has no strong, clear peak between 0.5 and 5 eV, but rises to 56 μm² per μm³ by 5 eV. The sphere's plasmon needs ε₁ near −3.5 and a small ε₂.", "From 4.81 eV to 6.24 eV, ε₁ is negative for one polarisation and positive for another, and that is the widest of several such stretches. But to count as hyperbolic it has to be larger in size than ε₂ in both, and no such range is 0.05 eV wide. Within that stretch it comes nearest at 5.46 eV, where ε is 0.79 + 6.7i across c and −0.83 + 7.1i along c."]}, "run_times": {"this_property": ["r²SCAN single point with independent-particle optics (12 atoms, 675 k-points, 200 bands, k·p interpolation between the k-points, spin-polarised): 8.2 min on 4 vCPUs (AMD EPYC)."]}}